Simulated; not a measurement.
{"formula": "KF·2H2O", "space_group": "Pmc2_1", "property": "orbital make-up of the electronic states", "method": {"name": "r²SCAN+rVV10, with Löwdin's projections of the states", "program": "our DFT code", "known_error": "In our tests on 61 crystals, our DFT code and VASP agreed within 0.05 eV on a centre and 1 point on a share nine times in ten, but another choice of orbitals often changes a share by 10 to 60% of itself, and typically moves a centre by 0.1 eV, or by 0.3 for an early metal's d and 0.7 for a metal's p."}, "notes": ["Our DFT code projects the states on free atoms' orbitals, made orthogonal by Löwdin's method, and our own script averages over energy, so counts and shares are approximate.", "A shell's centre is the mean energy of the middle 80% of its filled states, over all its element's atoms, and its marks are the means around their 10% and 90% points. Its count includes its share of the bonds, so a formally empty shell has one too.", "What a shell has below the lowest energy that is counted, as in the 2s bands of N, O and F, is left out, so its count can be short.", "Energies are from the valence-band top, and states are counted down to −12 eV, or −17 for K 3p. A shell may have gaps between its marks, so its centre is a mean and needn't be a level. Weight in a distant band can pull a mark far out, and the centre too.", "The shares of the highest filled and the lowest empty state are means over any states that are degenerate with them. Those within 0.3 eV can differ, since a flatter band nearby can outweigh that state.", "The remaining notes are on the crystal's structure and ground state.", "The gap in r²SCAN+rVV10 is typically 20 to 30% too narrow, by our tests."], "caution": "Some of these results are doubtful; see the notes after them.", "structure": {"cell": {"a": 4.054, "b": 5.099, "c": 8.654}, "sites": [["K", "2a", 0, 0.1093, 0], ["O", "2a", 0, 0.3009, 0.2903], ["O", "2b", 0.5, 0.2068, 0.6048], ["H", "2b", 0.5, 0.2739, 0.7106], ["H", "2b", 0.5, 0.3621, 0.5386], ["H", "4c", 0.1906, 0.4054, 0.3228], ["F", "2b", 0.5, 0.4028, 0.893]], "relaxed_in": "r²SCAN+rVV10", "starting_structure": "a calculated one from the Materials Project"}, "values": {"filled_shells": {"K 3p": {"electrons_per_atom": 6.0, "centre_eV": -10.03, "lower_mark_eV": -10.1, "upper_mark_eV": -10.0}, "O 2p": {"electrons_per_atom": 5.1, "centre_eV": -2.36, "lower_mark_eV": -6.1, "upper_mark_eV": -0.2}, "H 1s": {"electrons_per_atom": 0.4, "centre_eV": -5.65, "lower_mark_eV": -6.3, "upper_mark_eV": -3.0}, "F 2p": {"electrons_per_atom": 5.7, "centre_eV": -1.5, "lower_mark_eV": -3.5, "upper_mark_eV": -1.1}}, "shares_within_0.3_eV_of_the_valence_band_top_percent": {"O 2p": 96, "F 2p": 2, "the rest": 2}, "shares_within_0.3_eV_of_the_conduction_band_bottom_percent": {"H 1s": 14, "O 2p": 2, "F 2p": 1, "the rest": 84}, "shares_of_the_highest_filled_state_percent": {"O 2p": 98, "the rest": 2}, "shares_of_the_lowest_empty_state_percent": {"H 1s": 13, "O 2p": 1, "the rest": 86}}, "ground_state": {"method": "r²SCAN+rVV10", "program": "our DFT code", "energy_above_hull_meV_per_atom": 0, "magnetic_order": "none"}, "notes_on_the_results": {"notes": ["The highest energy at which K 3p holds most of the states is −9.94 eV, and the next band begins 3.50 eV above that.", "The rest of the states lies in shells that aren't named, such as most elements' outer s, or in no orbital, as between the atoms. At the conduction-band bottom it is so large that the named shells are a poor description. Most metals' empty p shells aren't projected on, so their neighbours' counts and shares take in part of that weight."]}, "run_times": {"this_property": ["Our DFT code, r²SCAN+rVV10 single point with density of states (16 atoms, 90 k-points, 1,078-point k-mesh for the density of states): 22 s on 16 vCPUs (AMD EPYC)."]}}